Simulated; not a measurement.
{"formula": "YPdSn2", "space_group": "P4/nmm", "property": "Bader charges", "method": {"name": "r²SCAN, with Bader's analysis of the density", "program": "our DFT code", "known_error": "In our tests on over 100 crystals, our DFT code's and VASP's mean charges of an element differed by 0.01 e in the median, and by about 0.3 e at most, in perchlorates, where our DFT code's match a calculation with all the electrons."}, "notes": ["Sites are numbered by element in the order of the structure's list, and are given only where an element's atoms differ by 0.05 e or more.", "A Bader charge is not an oxidation state: in a salt it's usually smaller, and in an alloy it also counts how the atoms share the space.", "Our own script averages the atoms' charges, and gives any maximum of the density on a bond between two like atoms of a non-metal or metalloid to those atoms.", "Electrons between the atoms, as in an electride, count as an atom's unless the density has a maximum there.", "The values leave out spin–orbit coupling."], "caution": "The crystal's structure or ground state is in some doubt; see the notes after the results.", "structure": {"origin_choice": 2, "cell": {"a": 4.334, "c": 9.971}, "sites": [["Y", "2c", 0.25, 0.25, 0.255], ["Pd", "2c", 0.25, 0.25, 0.8223], ["Sn", "2a", 0.75, 0.25, 0], ["Sn", "2c", 0.25, 0.25, 0.5577]], "relaxed_in": "r²SCAN", "starting_structure": "a calculated one from the Alexandria database"}, "values": {"mean_charges_e": {"Y": 1.71, "Pd": -1.17, "Sn": -0.27}, "charges_of_unlike_sites_e": {"Sn1": -0.1, "Sn2": -0.43}, "mean_basin_volumes_Å3": {"Y": 16.9, "Pd": 24.1, "Sn": 26.4}}, "ground_state": {"method": "r²SCAN", "program": "our DFT code", "energy_above_hull_meV_per_atom": 42, "magnetic_order": "none"}, "notes_on_the_results": {"notes": ["The remaining notes are on the crystal's structure and ground state.", "The crystal lies 42 meV per atom above another structure of this formula, one from Alexandria in space group Pnma."]}, "run_times": {"this_property": ["Our DFT code, r²SCAN single point with Bader charges (8 atoms, 486 k-points): 29 s on 4 vCPUs (Intel Xeon)."]}}